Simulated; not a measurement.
{"formula": "Sc3MgC4", "space_group": "Immm", "property": "Bader charges", "method": {"name": "r²SCAN, with Bader's analysis of the density", "program": "our DFT code", "known_error": "In our tests on over 100 crystals, our DFT code's and VASP's mean charges of an element differed by 0.01 e in the median, and by about 0.3 e at most, in perchlorates, where our DFT code's match a calculation with all the electrons."}, "notes": ["Sites are numbered by element in the order of the structure's list, and are given only where an element's atoms differ by 0.05 e or more.", "A Bader charge is not an oxidation state: in a salt it's usually smaller, and in an alloy it also counts how the atoms share the space.", "Our own script averages the atoms' charges, and gives any maximum of the density on a bond between two like atoms of a non-metal or metalloid to those atoms.", "Electrons between the atoms, as in an electride, count as an atom's unless the density has a maximum there."], "values": {"mean_charges_e": {"Sc": 1.59, "Mg": 1.57, "C": -1.49}, "charges_of_unlike_sites_e": {"Sc1": 1.51, "Sc2": 1.63}, "mean_basin_volumes_Å3": {"Sc": 10.3, "Mg": 5.2, "C": 14.5}, "electrons_outside_the_atoms_per_formula_unit": 0.37}, "structure": {"cell": {"a": 3.394, "b": 4.606, "c": 12.4}, "sites": [["Sc", "2a", 0, 0, 0], ["Sc", "4j", 0.5, 0, 0.3105], ["Mg", "2c", 0.5, 0.5, 0], ["C", "8l", 0, 0.3463, 0.3682]], "relaxed_in": "r²SCAN", "starting_structure": "a calculated one from the Alexandria database"}, "ground_state": {"method": "r²SCAN", "program": "our DFT code", "energy_above_hull_meV_per_atom": 30, "magnetic_order": "none"}, "notes_on_the_results": {"notes": ["The density has maxima away from the nuclei, whose 0.37 electrons per formula unit belong to no atom.", "The basins leave out 3% of the cell, where the density is under 0.001 electrons per bohr³ or belongs to no atom."]}, "run_times": {"this_property": ["Our DFT code, r²SCAN single point with Bader charges (8 atoms, 972 k-points): 18 s on 4 vCPUs (AMD EPYC)."]}}